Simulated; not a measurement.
{"formula": "Ta2Co5AlB2", "space_group": "P4/mbm", "property": "a calculation that gave no result", "of": {"calculation": "magnetocrystalline anisotropy", "settings": {"functional": "r2SCAN", "self-consistent": false}}, "method": {"name": "magnetocrystalline anisotropy, for the crystal as relaxed in r²SCAN", "program": "dft"}, "notes": ["The remaining notes are on the crystal's structure and ground state.", "r²SCAN puts the magnetic metals Cr, Fe and Co too low in energy beside many of their compounds, so one that has been made can seem unstable, most of all where that element is among its competing phases.", "r²SCAN can give a metal moments that are too large, or that the real one lacks, and can choose the wrong order."], "structure": {"cell": {"a": 8.683, "c": 2.888}, "sites": [["Ta", "4g", 0.178, 0.678, 0], ["Co", "2c", 0, 0.5, 0.5], ["Co", "8j", 0.0664, 0.2208, 0.5], ["Al", "2a", 0, 0, 0], ["B", "4g", 0.3796, 0.8796, 0]], "relaxed_in": "r²SCAN", "starting_structure": "a calculated one from the Alexandria database"}, "ground_state": {"method": "r²SCAN", "program": "dft", "energy_above_hull_meV_per_atom": 23, "magnetic_order": "ferromagnetic"}, "notes_on_the_results": {"notes": ["The anisotropy is not settled, since the spins' response to spin–orbit coupling comes out unstable. An unstable response may be the method's fault, or the calculated collinear order may be no minimum."]}, "run_times": {"this_calculation": ["r²SCAN single point with force-theorem magnetic anisotropy, stopped by an error, 3 runs (20 atoms, 162 k-points, spin-polarised): 85 s to 3.9 min each on 16 vCPUs (Intel Xeon), summing to 7.6 min."]}}